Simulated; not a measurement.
{"formula": "Sc2Mg2PtAuZn2", "space_group": "P-4m2", "property": "orbital make-up of the electronic states", "method": {"name": "r²SCAN, with Löwdin's projections of the states", "program": "our DFT code", "known_error": "In our tests on 61 crystals, our DFT code and VASP agreed within 0.05 eV on a centre and 1 point on a share nine times in ten, but another choice of orbitals often changes a share by 10 to 60% of itself, and typically moves a centre by 0.1 eV, or by 0.3 for an early metal's d and 0.7 for a metal's p."}, "notes": ["Our DFT code projects the states on free atoms' orbitals, made orthogonal by Löwdin's method, and our own script averages over energy, so counts and shares are approximate.", "A shell's centre is the mean energy of the middle 80% of its filled states, over all its element's atoms, and its marks are the means around their 10% and 90% points. Its count includes its share of the bonds, so a formally empty shell has one too.", "In our tests against measurement (in arXiv:1505.05245 and arXiv:2007.11150), r²SCAN put the d states of Zn and Cd 1.6 to 3.2 eV too high.", "Energies are from the Fermi level, and states are counted down to −12 eV, or −17 for Sc 3d and Zn 3d. A shell may have gaps between its marks, so its centre is a mean and needn't be a level. Weight in a distant band can pull a mark far out, and the centre too.", "Densities of states are of both spins, and are converged to about 5%, except beside narrow peaks and in dips. Those at the Fermi level are averaged over about 0.1 eV, so beside a steep edge they take in its tail.", "The rest of the states lies in shells that aren't named, such as most elements' outer s, or in no orbital, as between the atoms. Most metals' empty p shells aren't projected on, so their neighbours' counts and shares take in part of that weight.", "The d shell of Sc is wide enough to take in part of the neighbours' states, so its weight in the filled states and at the Fermi level can be too high.", "These states are calculated without spin–orbit coupling, which would split Au 5d and Pt 5d."], "structure": {"cell": {"a": 4.609, "c": 6.556}, "sites": [["Sc", "2g", 0, 0.5, 0.2425], ["Mg", "2g", 0, 0.5, 0.7535], ["Pt", "1a", 0, 0, 0], ["Au", "1c", 0.5, 0.5, 0.5], ["Zn", "1b", 0.5, 0.5, 0], ["Zn", "1d", 0, 0, 0.5]], "relaxed_in": "r²SCAN", "starting_structure": "a calculated one from the Open Quantum Materials Database"}, "values": {"filled_shells": {"Sc 3d": {"electrons_per_atom": 2.2, "centre_eV": -2.03, "lower_mark_eV": -5.3, "upper_mark_eV": -0.2}, "Pt 5d": {"electrons_per_atom": 9.2, "centre_eV": -3.5, "lower_mark_eV": -4.3, "upper_mark_eV": -2.3}, "Au 5d": {"electrons_per_atom": 9.7, "centre_eV": -5.17, "lower_mark_eV": -5.7, "upper_mark_eV": -4.3}, "Zn 3d": {"electrons_per_atom": 10.0, "centre_eV": -7.52, "lower_mark_eV": -7.6, "upper_mark_eV": -7.4}}, "states_at_the_fermi_level_per_eV_per_atom": 0.5, "mean_states_per_eV_per_atom_in_ranges_from_the_fermi_level": {"−1.5 to 0 eV": 0.47, "−0.3 to 0 eV": 0.49, "0 to 0.3 eV": 0.5, "0 to 1.5 eV": 0.35}, "shares_at_the_fermi_level_percent": {"Sc 3d": 54, "Pt 5d": 5, "Au 5d": 2, "Zn 3d": 1, "the rest": 38}, "states_at_the_fermi_level_per_eV_per_atom_of_its_element": {"Sc 3d": 1.09, "Pt 5d": 0.2, "Au 5d": 0.079, "Zn 3d": 0.012}}, "ground_state": {"method": "r²SCAN", "program": "our DFT code", "energy_above_hull_meV_per_atom": 28, "magnetic_order": "none"}, "notes_on_the_results": {"notes": ["Within 1.5 eV of the Fermi level the density of states, per eV and atom and averaged over about 0.1 eV, is highest (0.57) at −0.60 eV. It stays above half of that from −1.78 to +0.47 eV, which reaches beyond those 1.5 eV. Within 1.5 eV of the Fermi level it is lowest (0.21) at +0.60 eV."]}, "run_times": {"this_property": ["Our DFT code, r²SCAN single point with density of states (8 atoms, 384 k-points, 1,960-point k-mesh for the density of states): 30 s on 16 vCPUs (AMD EPYC)."]}}